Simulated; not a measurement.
{"material": "amorphous Ge₆₁Ti₃₉ oxide", "nominal_atomic_percent": {"Ge": 20.33, "O": 66.67, "Ti": 13.0}, "how_its_cells_were_made": "The learned potential PET-MAD-S 1.6 cooled 6 melts of about 100 atoms (starting temperature 3200 to 3700 K) at 69 to 82 K/ps, with its pressure corrected to DFT's, to 45% of their starting temperature, and then to 300 K in a few ps. VASP, in r²SCAN+rVV10 without spin, then relaxed each glass's atoms and volume at 0 K. Springs kept the hot anions from pairing. So fast a quench leaves more disorder than a real glass has, and the composition may really crystallise or unmix.", "cell": "Number 5 of 6. One cell's values scatter about the glass's.", "atoms_in_the_cell": {"Ge": 20, "O": 66, "Ti": 13}, "structure": {"method": "A learned potential's quench, last relaxed in r²SCAN+rVV10 by our DFT code.", "cubic_cell_side_angstrom": 11.028, "positions_angstrom": {"Ge": [[8.15, 9.82, 9.51], [7.44, 1.77, 9.4], [10.87, 3.39, 8.75], [9.21, 7.61, 8.26], [4.87, 3.73, 8.95], [6.93, 5.48, 1.53], [3.1, 2.19, 0.34], [11.01, 0.39, 9.73], [9.45, 6.69, 5.12], [3.07, 2.32, 6.22], [6.92, 5.11, 4.6], [6.91, 10.79, 4.69], [5.49, 8.48, 6.31], [3.75, 8.42, 2.17], [2.7, 10.15, 10.52], [4.1, 6.49, 4.37], [0.53, 2.61, 2.05], [0.47, 0.8, 6.86], [6.41, 6.55, 8.73], [2.53, 4.89, 7.83]], "O": [[10.0, 3.3, 1.75], [3.88, 3.67, 7.45], [0.93, 11.01, 8.33], [6.97, 0.13, 8.92], [10.29, 10.87, 6.07], [5.16, 9.46, 1.9], [4.71, 7.02, 2.85], [1.82, 9.11, 6.38], [6.07, 0.73, 3.51], [10.7, 5.53, 4.78], [1.5, 4.1, 9.02], [5.65, 7.37, 10.01], [5.27, 5.4, 5.09], [3.78, 1.56, 1.81], [7.7, 7.07, 1.42], [10.81, 2.09, 10.11], [3.85, 7.83, 0.49], [7.31, 9.54, 11.02], [2.48, 9.76, 1.29], [6.53, 9.11, 5.05], [3.86, 5.41, 9.12], [6.31, 4.76, 8.63], [5.83, 2.2, 8.72], [7.97, 6.47, 4.23], [4.04, 7.94, 5.42], [9.33, 0.07, 9.4], [1.7, 3.12, 0.85], [1.87, 3.82, 6.3], [10.12, 9.19, 1.85], [7.92, 1.89, 0.02], [10.13, 4.63, 7.64], [2.44, 8.97, 9.25], [10.54, 6.59, 0.84], [10.77, 2.26, 7.39], [0.93, 6.79, 9.46], [2.53, 0.91, 10.32], [0.28, 0.89, 1.96], [8.48, 3.03, 8.72], [5.02, 9.66, 7.48], [4.52, 10.22, 10.33], [1.04, 3.2, 3.61], [9.36, 8.35, 10.05], [8.51, 10.72, 4.02], [1.75, 1.17, 5.77], [7.9, 4.59, 0.39], [6.85, 4.46, 2.97], [3.63, 10.67, 4.27], [10.73, 8.23, 7.71], [10.32, 4.44, 10.19], [7.92, 8.84, 8.05], [2.37, 5.64, 0.53], [2.6, 5.61, 4.26], [2.46, 8.2, 3.36], [3.96, 2.46, 4.72], [7.67, 4.25, 5.94], [0.81, 10.16, 3.78], [0.65, 10.27, 10.86], [5.34, 5.34, 0.81], [3.87, 1.14, 7.27], [6.53, 0.62, 6.19], [10.04, 8.26, 4.8], [4.18, 3.26, 10.52], [8.86, 6.58, 6.76], [6.04, 7.01, 7.1], [8.18, 6.24, 8.96], [2.2, 6.45, 7.16]], "Ti": [[10.1, 10.01, 4.52], [0.63, 10.17, 1.79], [1.5, 8.06, 7.96], [8.37, 4.65, 7.62], [0.71, 5.68, 10.72], [9.11, 3.33, 0.17], [3.98, 6.08, 10.93], [2.36, 9.45, 4.73], [5.46, 0.39, 7.61], [4.32, 1.13, 3.5], [5.55, 9.04, 0.16], [9.29, 7.83, 0.83], [1.22, 4.6, 4.72]]}}, "density": {"method": "The volume that VASP's r²SCAN+rVV10 gave after the learned potential's quench.", "known_error": "It was 4% from the measured density (root mean square) in 45 oxide glasses and dense films.", "g_per_cm3": 3.88}, "thermal_conductivity": {"method": "Calculated by the harmonic theory of Allen and Feldman, in r²SCAN+rVV10 without spin, by our plane-wave PAW DFT code. That relaxed the cell's atoms again at its volume, to 0.003 eV/Å, and found its force constants by perturbation theory, at 500 eV and Γ. They were interpolated to 4×4×4 wavevectors, with the long-ranged forces of the Born charges. A mode's diffusivity sums its couplings to the others by the heat flux, and we gave that sum's delta function a Gaussian's standard deviation of 1.2 meV, which is four spacings of the lower half of the modes. The modes have Bose–Einstein statistics, and the structure is frozen at every temperature. Anharmonicity, the long free paths of sound waves, any electrons' heat and a film's interfaces are left out.", "known_error": "It usually reads low, and it failed its check on films. For about 55 bulk oxide glasses at room temperature, it gave a median 0.8 of the measured value, and 0.65 to 1.1 for eight in ten. About a quarter of those were measured as diffusivities, which we multiplied by our own heat capacities. For 19 oxide and nitride films the median was 0.8 too, but that range was 0.5 to 1.6, and it predicted the changes between one laboratory's films no better than assuming none. In–Zn and In–Ga–Zn oxides read 0.45 to 0.75, and no oxide of Hf or Zr could be checked. Other temperatures are nearly unchecked, and the cold values can be much lower still, as Si₃N₄'s was at 100 K.", "at_300_k_w_per_m_k": 0.797, "along_x_y_and_z_at_300_k_w_per_m_k": [0.84, 0.836, 0.715], "by_temperature_w_per_m_k": {"100 K": 0.436, "150 K": 0.582, "200 K": 0.679, "250 K": 0.747, "300 K": 0.797, "400 K": 0.863, "500 K": 0.902, "600 K": 0.927}}, "dielectric_response": {"method": "Perturbation theory in r²SCAN+rVV10 by our DFT code, on a shifted 2×2×2 mesh, with the ions' part from the harmonic modes at Γ. One soft mode can dominate that part in a cell.", "known_error": "These weren't themselves checked against measurements. In 356 oxide cells both constants were a median 2% above those of a method in VASP, whose static constant erred by about 25% against measured oxides. That one was 1.6 to 1.8 times too high for five of nine films with much La or Zr, and only 0.4 to 0.6 of the four highest measured constants, those of Nb₂O₅, SrTa₂O₆, LaLuO₃ and a bismuth borate.", "electronic_dielectric_constant": 3.55, "static_dielectric_constant": 10.7, "mean_born_charges_e": {"Ge": 3.82, "O": -2.04, "Ti": 4.46}}, "run_times": ["r²SCAN+rVV10 relaxation, perturbation theory with a field and Allen–Feldman sums in our DFT code (99 atoms): 601 s on 16 vCPUs (AMD EPYC)."]}